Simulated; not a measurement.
{"formula": "Sr2CaMoO6", "space_group": "Pmmn", "property": "Seebeck coefficient against doping and temperature", "of": {"carriers": "holes"}, "method": {"name": "Boltzmann equation at a constant relaxation time, on r²SCAN's bands with spin–orbit coupling", "program": "The DFT code and BoltzTraP2 26.3.1", "known_error": "In our only tests with gaps over 1 eV in r²SCAN, on three oxides and TiCoSb, whose gaps reach 2.2 eV, it fell short of all 14 measured coefficients, typically by a third. Our checks add no k-points between the lines that a note describes, so a value can occasionally be off by several times what they show, above all where many bands cross near an edge, as in a supercell."}, "notes": ["Each mass is that of one parabolic band with as many holes and the same conductivity or Seebeck coefficient.", "While one sign of carrier conducts, the coefficient depends on how the relaxation time changes with energy, and not on its length. The second set of values has scattering in proportion to the density of states, which in doped crystals missed measurements by more, nearly always falling short, and sometimes had the wrong sign.", "Doping only moves the Fermi level in the static crystal's bands, which is crude at 10²¹ per cm³. Phonon drag and polarons are left out, and whether the crystal can be so doped or so heated isn't calculated.", "The remaining notes are on the crystal's structure and ground state.", "A real form can lie above another if it is made at high pressure or temperature. DFT can also misrank two forms, as r²SCAN puts rutile above anatase, and hcp Co above bcc.", "The gap in r²SCAN is typically 20 to 30% too narrow, by our tests."], "caution": "Some of these results are doubtful; see the notes after them.", "structure": {"origin_choice": 2, "cell": {"a": 5.759, "b": 8.22, "c": 6.008}, "sites": [["Sr", "4e", 0.25, 0.0132, 0.2032], ["Ca", "2a", 0.25, 0.25, 0.7278], ["Mo", "2b", 0.25, 0.75, 0.7587], ["O", "4e", 0.25, 0.5188, 0.7787], ["O", "4f", 0.5058, 0.25, 0.4443], ["O", "4f", 0.5202, 0.25, 0.9976]], "relaxed_in": "r²SCAN", "starting_structure": "a calculated one from the Materials Project"}, "values": {"net_doping_per_cm3": [1e+18, 1e+19, 1e+20, 1e+21], "seebeck_coefficient_microvolt_per_K": {"300 K": [648, 450, 258, 97], "600 K": [750, 551, 355, 174], "900 K": [808, 609, 412, 222]}, "seebeck_coefficient_with_scattering_by_density_of_states_microvolt_per_K": {"300 K": [580, 383, 196, 50], "600 K": [679, 480, 285, 107], "900 K": [737, 539, 342, 156]}, "seebeck_coefficient_by_axis_microvolt_per_K": {"a": {"300 K": [646, 448, 256, 90], "600 K": [738, 540, 344, 160], "900 K": [791, 592, 395, 204]}, "b": {"300 K": [672, 476, 301, 236], "600 K": [899, 701, 504, 306], "900 K": [926, 727, 528, 324]}, "c": {"300 K": [649, 452, 259, 89], "600 K": [735, 537, 340, 153], "900 K": [782, 583, 386, 193]}}, "conductivity_over_relaxation_time_1e18_per_ohm_m_s": {"300 K": [0.015, 0.15, 1.5, 14], "600 K": [0.013, 0.13, 1.3, 12], "900 K": [0.011, 0.11, 1.1, 10]}, "conductivity_over_relaxation_time_by_axis_1e18_per_ohm_m_s": {"a": {"300 K": [0.031, 0.31, 3.1, 27], "600 K": [0.025, 0.25, 2.5, 22], "900 K": [0.02, 0.2, 2.0, 18]}, "b": {"300 K": [0.0015, 0.015, 0.14, 1.9], "600 K": [0.003, 0.03, 0.3, 4.0], "900 K": [0.0047, 0.047, 0.48, 5.4]}, "c": {"300 K": [0.014, 0.14, 1.3, 12], "600 K": [0.011, 0.11, 1.1, 9.5], "900 K": [0.0084, 0.084, 0.83, 7.4]}}, "fermi_level_below_the_valence_band_top_eV": {"300 K": [-0.13, -0.07, 0.0, 0.1], "600 K": [-0.32, -0.2, -0.08, 0.07], "900 K": [-0.54, -0.36, -0.18, 0.02]}, "conductivity_mass_in_electron_masses": {"300 K": [1.8, 1.8, 1.9, 2.1], "600 K": [2.2, 2.2, 2.2, 2.4], "900 K": [2.6, 2.6, 2.6, 2.7]}, "seebeck_mass_in_electron_masses": {"300 K": [3.3, 3.3, 3.4, 3.5], "600 K": [3.6, 3.6, 3.7, 3.8], "900 K": [3.8, 3.8, 3.8, 3.9]}, "highest_power_factor_over_relaxation_time_1e10_W_per_m_K2_s": {"300 K": 14, "600 K": 36, "900 K": 51}, "doping_at_that_power_factor_per_cm3": {"300 K": 5e+20, "600 K": 1e+21, "900 K": 1e+21}, "seebeck_coefficient_at_that_power_factor_microvolt_per_K": {"300 K": 144, "600 K": 174, "900 K": 222}, "gap_of_these_bands_eV": 2.42}, "ground_state": {"method": "r²SCAN", "program": "dft", "energy_above_hull_meV_per_atom": 63, "magnetic_order": "none"}, "notes_on_the_results": {"notes": ["The bands have a gap of 2.42 eV, against a gap of 2.42 eV without spin–orbit coupling.", "Within 0.3 eV of their top, the valence bands have maxima at Γ (one valley), at the zone-boundary point k = (0, 0.5, 0) (one valley, 0.04 eV lower), at Γ (one valley, 0.10 eV lower), at the zone-boundary point k = (0.5, 0, 0.5) (one valley, 0.20 eV lower) and further off at other points. Here k is in the reciprocal axes of the conventional cell. Valleys with a barrier of under 15 meV between them count as one. Where two bands cross, the interpolation can make the crossing look like a valley.", "The sums count the calculated bands' states within 1.2 eV of the band edges, with BoltzTraP2's limit on the Fermi function's argument (fd._FD_XMAX) set to 60. For the second set, our script finds the mean squared velocity at each energy in bins of 0.005 meV, on up to eight randomly shifted k-meshes.", "BoltzTraP2 interpolated the bands from 385 k-points that symmetry leaves distinct, and misses further points near the edges by about 2 meV. The crystal's lattice planes lie up to 8.2 Å apart, so each k-point near a band edge was put on a line of 16 across the zone, at right angles to those planes. As a check, the sums were repeated with lines of half as many, and with a Fourier series that is smoother from one line to the next, each time with other random shifts. That changes the given tables of Seebeck coefficients and conductivities by 3% or less, with a coefficient's size taken as at least 86 μV/K and at most 500.", "The values without an axis are for grains of all orientations side by side. It can conduct under 5% as well along b as it does at best, so the coefficient there is of little use.", "The highest power factor is sought among the dopings of 10¹⁷ to 10²¹ per cm³ that give the coefficient the carriers' own sign, and leave the Fermi level within 0.5 eV of the gap. At 600 and 900 K it is still rising at one of those limits.", "The remaining notes are on the crystal's structure and ground state.", "The crystal's relaxation began in space group Pmm2 with 20 atoms in the primitive cell, and ended within 0.03 Å of the higher symmetry of space group Pmmn.", "The crystal lies 63 meV per atom above another structure of this formula, a measured one (COD 1536764) in space group P2_1/c."]}, "run_times": {"this_property": ["r²SCAN+SOC single point with band energies, 4 runs (20 atoms, 36 k-points): from 47 s (bands at 12 k-points) to 9.3 min (bands at 239 k-points) on 16 vCPUs (Intel Xeon), summing to 15 min.", "BoltzTraP2, band interpolation and Boltzmann transport, 3 runs (20 atoms, 18 bands): from 20 s to 29 s (both of those: 385 irreducible k-points) on 4 vCPUs (AMD EPYC), summing to 72 s.", "BoltzTraP2, band interpolation and search for valleys (20 atoms, 18 bands, 152 irreducible k-points): 4 s on 4 vCPUs (AMD EPYC).", "Together these used 4.2 vCPU-hours."]}}